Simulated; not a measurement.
{"formula": "Mn2Ru", "space_group": "P6_3/mmc", "property": "Bader charges", "method": {"name": "r²SCAN, with Bader's analysis of the density", "program": "our DFT code", "known_error": "In our tests on over 100 crystals, our DFT code's and VASP's mean charges of an element differed by 0.01 e in the median, and by about 0.3 e at most, in perchlorates, where our DFT code's match a calculation with all the electrons."}, "notes": ["Sites are numbered by element in the order of the structure's list, and are given only where an element's atoms differ by 0.05 e or more.", "A range is over the atoms of one site, which the magnetic order or its distortion makes unlike.", "A Bader charge is not an oxidation state: in a salt it's usually smaller, and in an alloy it also counts how the atoms share the space.", "Our own script averages the atoms' charges, and gives any maximum of the density on a bond between two like atoms of a non-metal or metalloid to those atoms.", "Electrons between the atoms, as in an electride, count as an atom's unless the density has a maximum there.", "The remaining notes are on the crystal's structure and ground state.", "A non-collinear magnetic order, of which none was calculated, may be lower.", "r²SCAN can give a metal moments that are too large, or that the real one lacks, and can choose the wrong order."], "caution": "The crystal's structure or ground state is in some doubt; see the notes after the results.", "values": {"mean_charges_e": {"Mn": 0.24, "Ru": -0.48}, "charges_of_unlike_sites_e": {"Mn1": 0.22, "Mn2": {"from": 0.23, "to": 0.28}}, "mean_basin_volumes_Å3": {"Mn": 10.8, "Ru": 16.9}}, "structure": {"cell": {"a": 4.79, "c": 7.741}, "sites": [["Mn", "2a", 0, 0, 0], ["Mn", "6h", 0.1737, 0.3474, 0.25], ["Ru", "4f", "1/3", "2/3", 0.5706]], "relaxed_in": "r²SCAN", "starting_structure": "a calculated one from the Open Quantum Materials Database"}, "ground_state": {"method": "r²SCAN", "program": "our DFT code", "energy_above_hull_meV_per_atom": 222, "magnetic_order": "antiferromagnetic"}, "notes_on_the_results": {"notes": ["The remaining notes are on the crystal's structure and ground state.", "In its magnetic order, a distortion strains the crystal by up to 0.9% and shifts atoms by up to 0.04 Å, which is averaged out in the structure that is given."]}, "run_times": {"this_property": ["Our DFT code, r²SCAN single point with Bader charges (24 atoms, 300 k-points, spin-polarised): 80 s on 16 vCPUs (Intel Xeon)."]}}